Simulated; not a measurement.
{"formula": "Ca9O2F14", "space_group": "P-3", "property": "orbital make-up of the electronic states", "method": {"name": "r²SCAN, with Löwdin's projections of the states", "program": "our DFT code", "known_error": "In our tests on 61 crystals, our DFT code and VASP agreed within 0.05 eV on a centre and 1 point on a share nine times in ten, but another choice of orbitals often changes a share by 10 to 60% of itself, and typically moves a centre by 0.1 eV, or by 0.3 for an early metal's d and 0.7 for a metal's p."}, "notes": ["Our DFT code projects the states on free atoms' orbitals, made orthogonal by Löwdin's method, and our own script averages over energy, so counts and shares are approximate.", "A shell's centre is the mean energy of the middle 80% of its filled states, over all its element's atoms, and its marks are the means around their 10% and 90% points. Its count includes its share of the bonds, so a formally empty shell has one too.", "What a shell has below the lowest energy that is counted, as in the 2s bands of N, O and F, is left out, so its count can be short.", "Energies are from the valence-band top, and states are counted down to −12 eV. A shell may have gaps between its marks, so its centre is a mean and needn't be a level. Weight in a distant band can pull a mark far out, and the centre too.", "The shares of the highest filled and the lowest empty state are means over any states that are degenerate with them. Those within 0.3 eV can differ, since a flatter band nearby can outweigh that state.", "The empty d shell of Ca is projected on for the shares, and not for the counts.", "The d shell of Ca is wide enough to take in part of the neighbours' states, so its weight in the filled states can be too high.", "The remaining notes are on the crystal's structure and ground state.", "The gap of a halide in r²SCAN is typically 25 to 35% too narrow, by our tests."], "caution": "Some of these results are doubtful; see the notes after them.", "values": {"filled_shells": {"O 2p": {"electrons_per_atom": 5.4, "centre_eV": -0.11, "lower_mark_eV": -0.4, "upper_mark_eV": 0.0}, "F 2p": {"electrons_per_atom": 5.8, "centre_eV": -3.4, "lower_mark_eV": -4.1, "upper_mark_eV": -2.7}}, "shares_within_0.3_eV_of_the_valence_band_top_percent": {"O 2p": 80, "Ca 3d": 11, "F 2p": 5, "the rest": 4}, "shares_within_0.3_eV_of_the_conduction_band_bottom_percent": {"Ca 3d": 11, "F 2p": 2, "the rest": 87}, "shares_of_the_highest_filled_state_percent": {"O 2p": 80, "Ca 3d": 10, "F 2p": 7, "the rest": 3}, "shares_of_the_lowest_empty_state_percent": {"Ca 3d": 9, "the rest": 90}}, "structure": {"cell": {"a": 6.71, "c": 9.316}, "sites": [["Ca", "1a", 0, 0, 0], ["Ca", "2d", "1/3", "2/3", 0.0259], ["Ca", "6g", 0.0464, 0.3489, 0.3385], ["O", "2d", "1/3", "2/3", 0.2572], ["F", "2c", 0, 0, 0.2553], ["F", "6g", 0.043, 0.6878, 0.9088], ["F", "6g", 0.0613, 0.3761, 0.5901]], "relaxed_in": "r²SCAN", "starting_structure": "a calculated one from the Alexandria database"}, "ground_state": {"method": "r²SCAN", "program": "our DFT code", "energy_above_hull_meV_per_atom": 44, "magnetic_order": "none"}, "notes_on_the_results": {"notes": ["The rest of the states lies in shells that aren't named, such as most elements' outer s, or in no orbital, as between the atoms. At the conduction-band bottom it is so large that the named shells are a poor description. Most metals' empty p shells aren't projected on, so their neighbours' counts and shares take in part of that weight."]}, "run_times": {"this_property": ["Our DFT code, r²SCAN single point with density of states, 2 runs (25 atoms, 75 k-points, 600-point k-mesh for the density of states): 29 to 37 s each on 16 vCPUs.", "Of these, the runs added for the analysis of the shells (methods run: r²SCAN) used 7.7 vCPU-minutes.", "Of these, the runs added for the analysis of the band edges (methods run: r²SCAN) used 9.9 vCPU-minutes.", "A calculation may also rest on runs that weren't added for it."]}}